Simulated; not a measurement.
{"formula": "La2Cu4AuGe3", "space_group": "P-4m2", "property": "Mössbauer parameters", "of": {"nucleus": "197Au"}, "method": {"name": "r²SCAN", "program": "dft", "known_error": "Those of linear gold(I) were 11 to 38% too small, and those of square-planar gold(III) up to 1.9 mm/s off, most of all where the measured one is near zero."}, "notes": ["Spin–orbit coupling is left out, which can move the gradients at and beside Au. In our tests it moved some heavy elements' by next to nothing, and Bi's in Bi₂Se₃ by over half.", "The line was fitted to shifts from −1.47 to +2.45 mm/s, so one outside that range may be further off."], "structure": {"cell": {"a": 4.303, "c": 9.945}, "sites": [["La", "2g", 0, 0.5, 0.2425], ["Cu", "1a", 0, 0, 0], ["Cu", "1b", 0.5, 0.5, 0], ["Cu", "2g", 0, 0.5, 0.6327], ["Au", "1c", 0.5, 0.5, 0.5], ["Ge", "1d", 0, 0, 0.5], ["Ge", "2g", 0, 0.5, 0.8731]], "relaxed_in": "r²SCAN", "starting_structure": "a calculated one from the Alexandria database"}, "values": {"sites": {"Au": {"isomer_shift_mm_per_s": null, "quadrupole_splitting_mm_per_s": 2.47, "Vzz_1e21_V_per_m2": 23.3, "asymmetry": 0, "Vzz_axis": "along c"}}}, "ground_state": {"method": "r²SCAN", "program": "dft", "energy_above_hull_meV_per_atom": 53, "magnetic_order": "none"}, "notes_on_the_results": {"notes": ["The parameters are for atoms at rest. Velocities are for the γ ray of 77.3 keV. The splitting has the sign of eQVzz, for the ground level's tabulated quadrupole moment Q of +547 mb (Stone, IAEA, INDC(NDS)-0833, 2021).", "At Au the isomer shift comes out as +4.06 mm/s.", "By Löwdin's projections in the DFT code, Au's d orbitals hold 9.67 electrons, and dxy + dx²−y² − (dxz + dyz)/2 − dz² is 0.00, with z along the axis of Vzz. These counts move charge from anions to cations, so they compare only between sites with like neighbours, and to about 0.03 electron. A positive imbalance makes Vzz more positive, but uneven p orbitals, which aren't counted, often outweigh it.", "The isomer shift is against a source in Pt, from the density at the nucleus by a straight line that is fitted to the measured shifts of 12 sites. It misses those by nearly a fifth of their range, so the shift isn't given as a value."]}, "run_times": {"this_property": ["r²SCAN single point with electric field gradients (10 atoms, 2,250 k-points): 84 s on 4 vCPUs (Intel Xeon).", "r²SCAN single point with electric field gradients on a coarser k-mesh as a check (10 atoms, 1,024 k-points): 1.9 min on 4 vCPUs (Intel Xeon).", "r²SCAN single point (10 atoms, 486 k-points): 62 s on 4 vCPUs (AMD EPYC).", "Together these used 17 vCPU-minutes."]}}